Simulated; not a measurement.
{"formula": "Ti3W(PO4)6", "space_group": "R3", "property": "Bader charges", "method": {"name": "r²SCAN, with Bader's analysis of the density", "program": "our DFT code", "known_error": "In our tests on over 100 crystals, our DFT code's and VASP's mean charges of an element differed by 0.01 e in the median, and by about 0.3 e at most, in perchlorates, where our DFT code's match a calculation with all the electrons."}, "notes": ["Sites are numbered by element in the order of the structure's list, and are given only where an element's atoms differ by 0.05 e or more.", "A Bader charge is not an oxidation state: in a salt it's usually smaller, and in an alloy it also counts how the atoms share the space.", "Our own script averages the atoms' charges, and gives any maximum of the density on a bond between two like atoms of a non-metal or metalloid to those atoms.", "The values leave out spin–orbit coupling.", "The remaining notes are on the crystal's structure and ground state.", "The gap in r²SCAN is typically 20 to 30% too narrow, by our tests."], "structure": {"cell": {"a": 8.517, "c": 21.923}, "sites": [["Ti", "3a", 0, 0, 0], ["Ti", "3a", 0, 0, 0.2187], ["Ti", "3a", 0, 0, 0.5019], ["W", "3a", 0, 0, 0.7184], ["P", "9b", 0.0005, 0.7229, 0.1106], ["P", "9b", 0.0009, 0.2849, 0.6078], ["O", "9b", 0.0159, 0.8235, 0.0522], ["O", "9b", 0.0147, 0.8263, 0.7671], ["O", "9b", 0.0477, 0.2029, 0.5546], ["O", "9b", 0.0569, 0.2095, 0.267], ["O", "9b", 0.1528, 0.4776, 0.6178], ["O", "9b", 0.1607, 0.478, 0.3336], ["O", "9b", 0.1711, 0.7119, 0.1207], ["O", "9b", 0.1809, 0.7215, 0.8319]], "relaxed_in": "r²SCAN", "starting_structure": "a calculated one from the Materials Project"}, "values": {"mean_charges_e": {"Ti": 2.49, "W": 3.29, "P": 3.92, "O": -1.43}, "charges_of_unlike_sites_e": {"O1": -1.47, "O2": -1.34, "O3": -1.46, "O4": -1.43, "O5": -1.44, "O6": -1.38, "O7": -1.44, "O8": -1.47}, "mean_basin_volumes_Å3": {"Ti": 6.7, "W": 8.5, "P": 2.8, "O": 16.0}}, "ground_state": {"method": "r²SCAN", "program": "our DFT code", "energy_above_hull_meV_per_atom": 2, "magnetic_order": "none"}, "notes_on_the_results": {"notes": ["The basins leave out 6% of the cell, where the density is under 0.001 electrons per bohr³."]}, "run_times": {"this_property": ["Our DFT code, r²SCAN single point with Bader charges (34 atoms, 98 k-points): 24 s on 16 vCPUs (AMD EPYC)."]}}